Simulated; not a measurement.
{"formula": "InAsSe3", "space_group": "Cmc2_1", "property": "Raman spectrum", "method": {"name": "harmonic modes at Γ, from force constants by displacements in r²SCAN+rVV10, and Born charges and Raman tensors by perturbation theory in r²SCAN, with Placzek's formula for a powder's areas at 532 nm and 300 K, off resonance", "program": "The DFT code, with our own scripts for the modes, their symmetries and their areas", "known_error": "In our tests on 40 insulators, half of 110 measured Raman lines were met within 1.4%, and nine in ten within 7%; the line of largest area was the one that is measured strongest in 8 of 10 crystals (whose spectra we took from memory), and no efficiency was set against a measured one."}, "notes": ["Strongest means of largest area. Widths aren't calculated, and a narrow line may stand taller.", "Only a few kinds of bond are examined in naming a mode's motion, so it may also stretch others.", "Polar modes are given at their transverse frequencies, with only the Raman area that is scattered within about 15 cm⁻¹ of those. Their longitudinal and oblique waves scatter at other frequencies, and are left out of the lines, the total and the shares.", "Stability away from Γ wasn't calculated."], "caution": "Some of these results are doubtful; see the notes after them.", "values": {"lines_allowed_by_symmetry": 27, "strongest_line_cm-1": 102, "strongest_line_percent_of_area": 19, "strongest_line_efficiency_1e-9_per_cm_per_sr": 16000, "total_efficiency_1e-9_per_cm_per_sr": 87000, "lines": [{"frequency_cm-1": 33, "symmetry": "A2", "area_percent_of_strongest": null, "kinetic_energy_and_motion": "As 43%, Se 31%, In 27%; stretches As–Se"}, {"frequency_cm-1": 46, "symmetry": "B2", "area_percent_of_strongest": null, "kinetic_energy_and_motion": "In 41%, Se 40%, As 19%"}, {"frequency_cm-1": 63, "symmetry": "A1", "area_percent_of_strongest": 14, "kinetic_energy_and_motion": "In 36%, Se 35%, As 29%"}, {"frequency_cm-1": 69, "symmetry": "A2", "area_percent_of_strongest": 6, "kinetic_energy_and_motion": "As 39%, In 31%, Se 30%"}, {"frequency_cm-1": 77, "symmetry": "B2", "area_percent_of_strongest": 3, "kinetic_energy_and_motion": "In 36%, As 32%, Se 32%"}, {"frequency_cm-1": 78, "symmetry": "B1", "area_percent_of_strongest": 52, "kinetic_energy_and_motion": "As 64%, Se 24%; stretches As–Se"}, {"frequency_cm-1": 93, "symmetry": "A1", "area_percent_of_strongest": 56, "kinetic_energy_and_motion": "Se 57%, In 23%, As 20%"}, {"frequency_cm-1": 98, "symmetry": "A1", "area_percent_of_strongest": 62, "kinetic_energy_and_motion": "Se 56%, In 40%"}, {"frequency_cm-1": 99, "symmetry": "B1", "area_percent_of_strongest": 34, "kinetic_energy_and_motion": "Se 79%, In 20%"}, {"frequency_cm-1": 102, "symmetry": "A2", "area_percent_of_strongest": 100, "kinetic_energy_and_motion": "Se 85%; stretches As–Se"}, {"frequency_cm-1": 113, "symmetry": "B2", "area_percent_of_strongest": 3, "kinetic_energy_and_motion": "Se 64%, In 18%, As 17%"}, {"frequency_cm-1": 113, "symmetry": "A1", "area_percent_of_strongest": 50, "kinetic_energy_and_motion": "Se 88%"}, {"frequency_cm-1": 124, "symmetry": "A1", "area_percent_of_strongest": 26, "kinetic_energy_and_motion": "Se 82%, As 16%"}, {"frequency_cm-1": 125, "symmetry": "B2", "area_percent_of_strongest": 17, "kinetic_energy_and_motion": "Se 85%; stretches As–Se"}, {"frequency_cm-1": 136, "symmetry": "A2", "area_percent_of_strongest": 7, "kinetic_energy_and_motion": "Se 87%"}, {"frequency_cm-1": 139, "symmetry": "B1", "area_percent_of_strongest": 7, "kinetic_energy_and_motion": "Se 77%, As 16%"}, {"frequency_cm-1": 141, "symmetry": "B2", "area_percent_of_strongest": 3, "kinetic_energy_and_motion": "Se 73%, In 23%"}, {"frequency_cm-1": 153, "symmetry": "A1", "area_percent_of_strongest": 6, "kinetic_energy_and_motion": "Se 68%, In 29%"}, {"frequency_cm-1": 161, "symmetry": "B1", "area_percent_of_strongest": 6, "kinetic_energy_and_motion": "Se 64%, In 34%"}, {"frequency_cm-1": 166, "symmetry": "A2", "area_percent_of_strongest": 7, "kinetic_energy_and_motion": "Se 67%, In 27%"}, {"frequency_cm-1": 173, "symmetry": "A1", "area_percent_of_strongest": 8, "kinetic_energy_and_motion": "Se 82%, In 17%"}, {"frequency_cm-1": 173, "symmetry": "B2", "area_percent_of_strongest": 2, "kinetic_energy_and_motion": "Se 86%"}, {"frequency_cm-1": 185, "symmetry": "B2", "area_percent_of_strongest": 4, "kinetic_energy_and_motion": "Se 84%"}, {"frequency_cm-1": 213, "symmetry": "A1", "area_percent_of_strongest": 9, "kinetic_energy_and_motion": "As 58%, Se 36%; stretches As–Se"}, {"frequency_cm-1": 226, "symmetry": "B2", "area_percent_of_strongest": 7, "kinetic_energy_and_motion": "As 51%, Se 33%, In 16%; stretches As–Se"}, {"frequency_cm-1": 238, "symmetry": "B2", "area_percent_of_strongest": 2, "kinetic_energy_and_motion": "As 48%, Se 47%; stretches As–Se"}, {"frequency_cm-1": 250, "symmetry": "A1", "area_percent_of_strongest": 37, "kinetic_energy_and_motion": "As 48%, Se 39%; stretches As–Se"}], "optical_modes_by_where_symmetry_allows_them": {"Raman": "5A2", "Raman and infrared": "9A1 + 4B1 + 9B2"}, "mean_electronic_permittivity": 11.97}, "structure": {"cell": {"a": 3.855, "b": 19.414, "c": 6.598}, "sites": [["In", "4a", 0, 0.162, 0], ["As", "4a", 0, 0.3522, 0.0001], ["Se", "4a", 0, 0.0791, 0.3424], ["Se", "4a", 0, 0.2502, 0.6535], ["Se", "4a", 0, 0.4164, 0.3236]], "relaxed_in": "r²SCAN+rVV10", "starting_structure": "a calculated one from the Alexandria database"}, "ground_state": {"method": "r²SCAN+rVV10", "program": "dft", "energy_above_hull_meV_per_atom": 4, "magnetic_order": "none"}, "notes_on_the_results": {"notes": ["Its lines under 50 cm⁻¹ aren't counted among the strongest, in the shares or in the efficiencies. They lie close to the laser's own line, and their areas go nearly as the inverse square of an unsure frequency. As calculated, and in percent of the strongest line above 50 cm⁻¹, those areas are 150 at 33 and 16 at 46 cm⁻¹.", "In the vibration at 102 cm⁻¹, with the largest move of an atom taken as 0.1 Å, the first-order changes of length include −0.12 to +0.12 Å for As–Se (2.47 to 2.95 Å long, and changing most at 2.56) and −0.09 to +0.09 Å for In–Se (2.72 to 2.86 Å long, and changing most at 2.76).", "For the three strongest lines above 50 cm⁻¹, the sites with at least 15% of the kinetic energy are: Se1 (37%) and Se2 (36%) in the A2 line at 102 cm⁻¹; In (40%), Se1 (36%) and Se2 (17%) in the A1 line at 98 cm⁻¹; Se3 (32%), In (23%), Se2 (20%) and As (20%) in the A1 line at 93 cm⁻¹. An element's sites are numbered in the structure's order.", "With a least direct gap of only 1.43 eV in r²SCAN+rVV10, the Raman strengths are rough, and in our test a gap of 1.2 eV gave ZnO the wrong strongest line. They grow fast as a gap narrows, so any error in the gap shows in them, and a laser of 2.33 eV that is near the real gap, or above it, gives other strengths, by resonance.", "The remaining notes are on the crystal's structure and ground state.", "In a separate calculation of its elastic constants at 0 K, a strain lowered the structure's energy, so it came out mechanically unstable. These values are for it undistorted.", "The crystal's relaxation moved far from the starting structure.", "At its size, the gap in r²SCAN+rVV10 is typically 20 to 40% too narrow, by our tests, and can be under half the real one."]}, "run_times": {"this_property": ["r²SCAN+rVV10 finite-difference Γ-point phonons with their ground state (10 atoms, 135 k-points): 2.7 min on 16 vCPUs (AMD EPYC).", "r²SCAN DFPT permittivity and Born charges with their ground state (10 atoms, 135 k-points, 288-point k-mesh for the density and further k-points of its own for the field's response): 4.1 min on 4 vCPUs (AMD EPYC 9R45).", "r²SCAN DFPT Raman tensors and χ⁽²⁾ with their ground state (10 atoms, 36 k-points, 1,125-point k-mesh for the density and further k-points of its own for the field's response): 9.6 min on 16 vCPUs (AMD EPYC).", "Together these used 3.6 vCPU-hours."]}}